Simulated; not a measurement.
{"formula": "Ag2CdGeS4", "space_group": "Pmn2_1", "property": "phonon spectrum", "method": {"name": "harmonic phonons by finite displacements in r²SCAN", "program": "The DFT code for the forces and phonopy 4.13 for the interpolation, with our own scripts for the force constants and sums", "known_error": "In our tests of r²SCAN on insulators without moments, the highest optical frequency at Γ, without any longitudinal shift, was typically 1.3% from the measured one (91 crystals) and the entropy at 298 K 1.2% (62), with nine in ten within about 6 and 4%, but one soft polar mode was 30% too low."}, "notes": ["The force constants are from frozen waves at 8 distinct wavevectors, on a superlattice that is at least 13 Å across.", "The LO–TO splitting is from Born charges and ε∞ found by perturbation theory with r²SCAN.", "The optical frequencies at Γ are without the shift of the longitudinal modes.", "The sums over the modes are given whether or not the crystal survives to each temperature, and leave out anharmonicity and thermal expansion.", "An instability between the calculated wavevectors could be missed, as could a weak one to a uniform strain.", "The Debye temperature is that of a Debye spectrum with the same mean frequency, and can lie far from the usual one, which rests on the sound waves.", "The dispersion's lines are in the reciprocal axes of the conventional cell, and run from Γ up to the wave that doubles the primitive cell. A point with * is interpolated, which is least sure for the lowest branches, and can make a real mode imaginary. At ζ = 0 the longitudinal modes have their shift for that direction.", "Wavevectors q are in the reciprocal axes of the conventional cell.", "The remaining notes are on the crystal's structure and ground state.", "r²SCAN puts Cu's and Ag's filled d levels too high, so such a compound's gap is typically 0.6 to 1.1 eV too narrow, and can close."], "values": {"has_imaginary_modes": false, "highest_frequency_cm-1": 403, "optical_frequencies_at_gamma_cm-1": [29, 36, 36, 42, 45, 46, 48, 49, 61, 66, 68, 70, 73, 79, 92, 124, 130, 137, 137, 142, 155, 178, 202, 220, 221, 222, 232, 239, 239, 253, 256, 260, 260, 266, 268, 273, 281, 355, 355, 357, 365, 371, 377, 379, 385], "highest_longitudinal_frequency_at_gamma_cm-1": 402, "frequencies_at_zone_boundary_cm-1": {"q = (0, 1/2, 0)": [26, 27, 28, 36, 39, 40, 40, 42, 42, 44, 61, 65, 68, 68, 69, 76, 81, 89, 130, 130, 137, 141, 144, 149, 185, 200, 218, 219, 220, 234, 238, 243, 250, 256, 257, 259, 266, 271, 276, 279, 354, 355, 358, 365, 376, 376, 378, 403], "q = (1/2, 1/2, 0)": [29, 29, 31, 31, 37, 37, 47, 47, 57, 57, 62, 62, 69, 69, 80, 80, 93, 93, 127, 127, 135, 135, 146, 146, 206, 206, 214, 214, 229, 229, 242, 242, 247, 247, 259, 259, 270, 270, 276, 276, 351, 351, 369, 369, 374, 374, 390, 390], "q = (0, 0, 1/2)": [29, 29, 34, 34, 38, 38, 40, 40, 43, 43, 55, 55, 64, 64, 70, 70, 95, 95, 138, 138, 139, 139, 142, 142, 193, 193, 222, 222, 232, 232, 239, 239, 255, 255, 262, 262, 266, 266, 274, 274, 356, 356, 361, 361, 377, 377, 391, 391], "q = (0, 1/2, 1/2)": [29, 29, 37, 37, 38, 38, 42, 42, 43, 43, 59, 59, 61, 61, 70, 70, 101, 101, 137, 137, 140, 140, 146, 146, 194, 194, 225, 225, 231, 231, 233, 233, 255, 255, 263, 263, 264, 264, 275, 275, 355, 355, 361, 361, 379, 379, 389, 389], "q = (1/2, 0, 1/2)": [30, 30, 36, 36, 41, 41, 44, 44, 47, 47, 60, 60, 70, 70, 76, 76, 100, 100, 135, 135, 139, 139, 142, 142, 208, 208, 218, 218, 232, 232, 239, 239, 243, 243, 263, 263, 270, 270, 274, 274, 351, 351, 368, 368, 374, 374, 390, 390], "q = (1/2, 1/2, 1/2)": [30, 30, 34, 34, 39, 39, 45, 45, 47, 47, 62, 62, 70, 70, 75, 75, 105, 105, 135, 135, 138, 138, 145, 145, 213, 213, 219, 219, 230, 230, 237, 237, 242, 242, 263, 263, 268, 268, 274, 274, 351, 351, 372, 372, 376, 376, 386, 386], "q = (1/2, 0, 0)": [32, 32, 34, 34, 39, 39, 43, 43, 49, 49, 61, 61, 70, 70, 80, 80, 88, 88, 127, 127, 135, 135, 146, 146, 203, 203, 218, 218, 228, 228, 244, 244, 247, 247, 259, 259, 270, 270, 279, 279, 351, 351, 367, 367, 379, 379, 386, 386]}, "dispersion_cm-1": {"(ζ, 0, 0)": {"ζ = 0": [0, 0, 0, 29, 36, 37, 42, 45, 46, 48, 49, 61, 66, 69, 70, 73, 79, 92, 124, 137, 137, 140, 142, 155, 178, 205, 220, 221, 222, 232, 239, 250, 253, 258, 259, 260, 266, 268, 273, 281, 355, 355, 365, 371, 377, 379, 383, 385], "ζ = 1/4*": [17, 18, 32, 34, 38, 43, 44, 44, 48, 51, 53, 62, 68, 70, 70, 75, 80, 92, 126, 134, 134, 138, 143, 152, 186, 210, 216, 221, 224, 231, 240, 247, 250, 254, 258, 260, 268, 270, 275, 281, 352, 353, 367, 369, 377, 380, 384, 385], "ζ = 1/2": [32, 32, 34, 34, 39, 39, 43, 43, 49, 49, 61, 61, 70, 70, 80, 80, 88, 88, 127, 127, 135, 135, 146, 146, 203, 203, 218, 218, 228, 228, 244, 244, 247, 247, 259, 259, 270, 270, 279, 279, 351, 351, 367, 367, 379, 379, 386, 386]}, "(0, ζ, 0)": {"ζ = 0": [0, 0, 0, 29, 36, 37, 42, 45, 46, 48, 49, 61, 66, 68, 70, 73, 79, 92, 130, 131, 137, 137, 142, 156, 178, 202, 220, 221, 222, 232, 239, 239, 253, 255, 260, 262, 266, 270, 281, 281, 355, 355, 357, 365, 371, 377, 380, 402], "ζ = 1/4*": [17, 18, 29, 36, 40, 41, 42, 43, 45, 46, 48, 62, 63, 68, 69, 74, 79, 92, 130, 133, 135, 140, 142, 153, 181, 202, 218, 220, 223, 233, 235, 244, 253, 254, 260, 260, 266, 270, 279, 280, 354, 355, 357, 365, 373, 377, 379, 402], "ζ = 1/2": [26, 27, 28, 36, 39, 40, 40, 42, 42, 44, 61, 65, 68, 68, 69, 76, 81, 89, 130, 130, 137, 141, 144, 149, 185, 200, 218, 219, 220, 234, 238, 243, 250, 256, 257, 259, 266, 271, 276, 279, 354, 355, 358, 365, 376, 376, 378, 403]}, "(0, 0, ζ)": {"ζ = 0": [0, 0, 0, 29, 36, 37, 42, 45, 46, 48, 49, 61, 66, 68, 70, 73, 80, 92, 124, 130, 137, 139, 145, 155, 178, 202, 220, 222, 226, 232, 239, 239, 255, 259, 260, 264, 267, 268, 273, 282, 355, 355, 357, 365, 373, 379, 385, 398], "ζ = 1/4*": [20, 20, 30, 36, 37, 41, 41, 43, 46, 47, 52, 56, 64, 66, 69, 71, 76, 97, 130, 134, 139, 139, 145, 150, 183, 200, 221, 222, 228, 233, 238, 240, 254, 259, 259, 264, 267, 268, 273, 279, 355, 356, 358, 363, 374, 379, 387, 396], "ζ = 1/2": [29, 29, 34, 34, 38, 38, 40, 40, 43, 43, 55, 55, 64, 64, 70, 70, 95, 95, 138, 138, 139, 139, 142, 142, 193, 193, 222, 222, 232, 232, 239, 239, 255, 255, 262, 262, 266, 266, 274, 274, 356, 356, 361, 361, 377, 377, 391, 391]}}, "density_of_states": {"bin_width_cm-1": 25, "percent_of_modes": [1, 19, 12, 5, 0, 12, 0, 2, 7, 10, 12, 3, 0, 0, 10, 7, 0]}, "mean_frequency_cm-1": 180, "mean_frequency_by_element_cm-1": {"Ag": 68, "Cd": 92, "Ge": 206, "S": 252}, "debye_temperature_of_the_mean_frequency_K": 346, "widest_gap_cm-1": 69, "branch_groups": [{"branches": 18, "range_cm-1": [0, 105], "kinetic_energy_percent": {"Ag": 57, "Cd": 26, "S": 11}}, {"branches": 6, "range_cm-1": [124, 156], "kinetic_energy_percent": {"Ge": 45, "S": 27, "Ag": 16, "Cd": 12}}, {"branches": 16, "range_cm-1": [178, 282], "kinetic_energy_percent": {"S": 89}}, {"branches": 8, "range_cm-1": [351, 403], "kinetic_energy_percent": {"S": 77, "Ge": 23}}], "zero_point_energy_meV_per_atom": 33.5, "vibrational_free_energy_meV_per_atom": {"50 K": 32, "100 K": 26, "200 K": 3, "298 K": -30, "600 K": -174, "1000 K": -424}, "vibrational_entropy_J_per_K_mol_atoms": {"50 K": 7.3, "100 K": 15.5, "200 K": 28.1, "298 K": 36.9, "600 K": 53.5, "1000 K": 66.1}, "isochoric_heat_capacity_J_per_K_mol_atoms": {"50 K": 9.0, "100 K": 15.0, "200 K": 20.9, "298 K": 22.9, "600 K": 24.4, "1000 K": 24.7}, "isochoric_specific_heat_at_298_K_J_per_g_K": 0.347, "mean_on_site_force_constant_N_per_m": {"Ag": 46, "Cd": 85, "Ge": 244, "S": 136}, "rms_displacement_along_one_axis_at_298_K_Å": {"Ag": 0.184, "Cd": 0.146, "Ge": 0.107, "S": 0.129}, "rms_displacement_along_one_axis_at_0_K_Å": {"Ag": 0.056, "Cd": 0.049, "Ge": 0.042, "S": 0.055}, "rms_displacement_by_axis_at_298_K_Å": {"Ag": {"a": 0.206, "b": 0.175, "c": 0.169}, "Cd": {"a": 0.14, "b": 0.151, "c": 0.146}, "Ge": {"a": 0.105, "b": 0.11, "c": 0.107}, "S": {"a": 0.134, "b": 0.127, "c": 0.127}}}, "structure": {"cell": {"a": 7.79, "b": 7.096, "c": 6.656}, "sites": [["Ag", "4b", 0.242, 0.1725, 0], ["Cd", "2a", 0, 0.3583, 0.4812], ["Ge", "2a", 0, 0.6734, 0.9847], ["S", "2a", 0, 0.3809, 0.8657], ["S", "2a", 0, 0.68, 0.319], ["S", "4b", 0.2317, 0.8308, 0.8778]], "relaxed_in": "r²SCAN", "starting_structure": "a calculated one from the Materials Project"}, "ground_state": {"method": "r²SCAN", "program": "dft", "energy_above_hull_meV_per_atom": 0, "magnetic_order": "none"}, "notes_on_the_results": {"notes": ["The zone's boundary is listed only where a wave doubles the cell. The softest mode there has 53% of its kinetic energy on Ag, 19% on S, 17% on Cd and 11% on Ge, and moves the atoms mostly along a. Ag moves furthest."]}, "run_times": {"this_property": ["r²SCAN single point (16 atoms, 64 k-points): 38 s on 4 vCPUs (AMD EPYC).", "r²SCAN single point, 118 runs: from 11 s (16 atoms, 64 k-points) to 38 s (32 atoms, 32 k-points) on 16 vCPUs (AMD EPYC), summing to 51 min.", "r²SCAN DFPT permittivity and Born charges with their ground state (16 atoms, 72 k-points, 294-point k-mesh for the density and further k-points of its own for the field's response): 2.9 min on 16 vCPUs (AMD EPYC).", "phonopy, phonon spectrum and thermal properties from given force constants (16 atoms): 2 s on 4 vCPUs (AMD EPYC).", "phonopy, phonon density of states from given force constants (16 atoms): 2 s on 4 vCPUs (AMD EPYC).", "phonopy, phonon dispersion from given force constants (16 atoms): 2 s on 4 vCPUs (AMD EPYC).", "Together these used 14 vCPU-hours."]}}